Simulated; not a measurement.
{"formula": "NaB(OH)4", "space_group": "P2_1/c", "property": "refractive index and optical absorption", "method": {"name": "r²SCAN+rVV10 by independent particles, moved to HSE06's gap, without excitons, local fields, phonons or spin–orbit coupling", "program": "dft", "known_error": "In our tests on 54 crystals with direct gaps over 1.2 eV, it missed the refractive index measured below the gap by 3% on average, while Abbe numbers were about a quarter too high, and absorption near the edge was often only half the measured."}, "notes": ["Local fields would lower the index and the absorption most for light polarised perpendicular to its layers. In our tests on four layered semiconductors, that index less the one within the layers was 0.2 to 0.6 too high, so a large birefringence may be half the real one, and a small one many times too small or of the wrong sign.", "The onsets share the error of HSE06's gap. In our tests on 19 crystals other than halides to which it gave over 6 eV, HSE06 missed the measured gap, mostly an edge of absorption, by 0.65 eV on average, and was usually too narrow.", "The remaining notes are on the crystal's structure and ground state.", "The gap in r²SCAN+rVV10 is typically 20 to 30% too narrow, by our tests."], "values": {"refractive_index_at_long_wavelengths": 1.48, "electronic_permittivity": 2.19, "refractive_index_at_589_nm": 1.49, "refractive_index_at_589_nm_by_polarisation": {"at 31° from c": 1.47, "at 54° from a": 1.49, "along b": 1.5}, "birefringence_at_long_wavelengths": 0.032, "birefringence_at_589_nm": 0.033, "abbe_number": 88, "onset_of_direct_absorption_at_1_per_μm_eV": 7.54, "onset_above_band_gap_eV": 0.39, "onset_of_direct_absorption_at_10_per_μm_eV": 8.23, "direct_absorption_at_589_nm_per_μm": 0, "efficiency_of_an_ideal_solar_cell_0.5_μm_thick_by_direct_absorption_percent": 0.0}, "measured": ["Measured on NaBO2(H2O)2 (P-1): refractive index 1.484 (at 589 nm, greatest principal value).", "Measured on NaBO2(H2O)2 (P-1): refractive index 1.439 (at 589 nm, least principal value).", "Measured on NaBO2(H2O)2 (P-1): refractive index 1.473 (at 589 nm, middle principal value)."], "structure": {"cell": {"a": 6.071, "b": 10.297, "c": 5.808, "beta": 112.44}, "sites": [["Na", "4e", 0.2438, 0.0205, 0.2521], ["H", "4e", -0.0255, 0.621, 0.9204], ["H", "4e", 0.1349, 0.6903, 0.4295], ["H", "4e", 0.3872, 0.0919, 0.8506], ["H", "4e", 0.489, 0.7521, 0.3599], ["B", "4e", 0.2763, 0.5918, 0.2244], ["O", "4e", 0.1422, 0.5983, 0.3858], ["O", "4e", 0.1421, 0.6458, 0.9747], ["O", "4e", 0.3323, 0.0457, 0.6909], ["O", "4e", 0.4917, 0.161, 0.1657]], "relaxed_in": "r²SCAN+rVV10", "starting_structure": "a measured one from the Crystallography Open Database"}, "ground_state": {"method": "r²SCAN+rVV10", "program": "dft", "energy_above_hull_meV_per_atom": 0, "magnetic_order": "none"}, "notes_on_the_results": {"notes": ["Every transition is moved up by 1.37 eV, which makes the least direct gap 7.15 eV, as in HSE06. That is also its band gap.", "The transition across r²SCAN+rVV10's least direct gap, at Γ, is weak: its Kane energy 2|p|²/m is 0.04 eV, as a mean over polarisations. The first transition at that point whose mean Kane energy is 1 eV or more lies 0.41 eV higher.", "Direct absorption that is under 1 per μm, but can still matter in a thick piece, begins at the least direct gap of 7.15 eV.", "Some polarisation reaches 1 per μm at 7.29 eV, and at 7.72 eV all of them do, a spread of 0.43 eV. The first polarisation lies nearly perpendicular to the bc plane and the last along b, 90° apart.", "Up to 14 eV, the mean ε₂, smoothed, has a peak of 1.2 at 10.7 eV.", "The remaining notes are on the crystal's structure and ground state.", "Its volume ends 6% smaller than in the measured structure from which it began. The calculation leaves out thermal and zero-point expansion."]}, "run_times": {"this_property": ["HSE06 single point with band energies (40 atoms, 18 k-points, bands at 6 k-points): 30 s on 16 vCPUs (AMD EPYC).", "r²SCAN+rVV10 single point with independent-particle optics, 2 runs (40 atoms, 48 k-points): 13 s (1 k-point for the optics, 66 empty bands) and 2.6 min (93 empty bands) on 16 vCPUs (AMD EPYC).", "Together these used 53 vCPU-minutes."]}}